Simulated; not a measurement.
{"formula": "Ti6O", "space_group": "P-31m", "property": "lattice thermal conductivity", "of": {"temperature_K": 300}, "method": {"name": "the phonons' Boltzmann equation with three-phonon, four-phonon and isotope scattering but none by electrons, and wave-like tunnelling between branches, on forces from r²SCAN", "program": "The DFT code, phono3py 4.13 and FourPhonon 1.3, with our own scripts for the force constants", "known_error": "In our test on six metals, against the lattice's part in published calculations that have the electrons' scattering, three came within 15% and three were about 2 to 4 times too high, and four carbides and nitrides that we checked for their high values were 4 to 9 times too high."}, "notes": ["The conductivity is a mean over directions, for the perfect lattice as it is at 0 K, whether or not that survives to this temperature.", "The force constants were fitted to the forces in 114 randomly displaced supercells, without the long-range forces of Born charges, which need a gap.", "In r²SCAN the crystal has no gap, or one of under 0.1 eV. Heat that electrons carry, which is most of a good metal's, is left out, and so is their scattering of phonons. In our test, InAs, InSb and black phosphorus, whose calculated gaps are under 0.1 eV, came within 13% of their measured conductivities. Cu, TiC and θ-TaN came within 15% of the lattice's part in published calculations that have that scattering, but W was 4 times as high. Al was about 2 to 3.5 times as high as published even without it. TiN, HfN, TaC and NbC, which were checked for their high values, were 4 to 9 times as high as published lattice parts.", "The strongest bonds set the cubic forces' share, which says little of a loosely held atom.", "The carriers' medians are weighted by the heat that each mode carries, and that of the free path needn't be the product of the other two. These medians follow whichever modes still carry the heat, so more scattering can raise them.", "Branches are counted from the lowest at each wavevector.", "The phonons' mesh has 1,573 wavevectors, and a listed mode's share of the heat is that of all its equivalent wavevectors together. The modes nearest Γ also stand for the longer waves that the mesh misses, so their shares, and those of the lowest frequencies, depend on the mesh.", "Tunnelling between branches is in the conductivity, and is left out of the shares of the heat and of the medians.", "The grains' walls are taken to scatter every phonon. The values by axis within one grain have the bulk crystal's tunnelling.", "The heat capacity and the diffusivity too are the vibrations' alone.", "The supercells' electrons are smeared by 0.2 eV, which weakens any anomaly that comes from the Fermi surface.", "Wavevectors q are in the reciprocal axes of the conventional cell.", "The remaining notes are on the crystal's structure and ground state.", "A real form can lie above another if it is made at high pressure or temperature. DFT can also misrank two forms, as r²SCAN puts rutile above anatase, and hcp Co above bcc."], "structure": {"cell": {"a": 5.104, "c": 4.724}, "sites": [["Ti", "6k", 0.3305, 0, 0.2604], ["O", "1a", 0, 0, 0]], "relaxed_in": "r²SCAN", "starting_structure": "a calculated one from the Materials Project"}, "values": {"conductivity_W_per_m_K": 15, "conductivity_by_axis_W_per_m_K": {"a": 14, "b": 14, "c": 17}, "isotopically_pure_conductivity_W_per_m_K": 16, "conductivity_in_100_nm_grains_W_per_m_K": 11, "conductivity_by_axis_within_one_100_nm_grain_W_per_m_K": {"a": 10, "b": 10, "c": 12}, "frequency_below_which_heat_is_carried_in_100_nm_grains_cm-1": {"50%": 145, "90%": 215}, "percent_of_heat_by_the_lowest_three_branches_in_100_nm_grains": 51, "lattice_thermal_diffusivity_mm2_per_s": 6.3, "isochoric_heat_capacity_MJ_per_m3_K": 2.38, "heat_carriers": {"median_free_path_nm": 22, "median_speed_km_per_s": 2.9, "median_lifetime_ps": 8.5, "percent_of_heat_capacity_that_carries_half_the_heat": 4.5}, "frequency_below_which_heat_is_carried_cm-1": {"50%": 127, "90%": 207}, "percent_of_heat_by_frequency_cm-1": {"0 to 50": 14, "50 to 75": 10, "75 to 100": 13, "100 to 125": 11, "125 to 150": 13, "150 to 175": 15, "175 to 200": 11, "200 to 225": 7, "225 to 250": 3, "over 250": 3}, "percent_of_heat_by_branch": {"1": 14, "2": 20, "3": 25, "4": 8, "5": 6, "6": 6, "7 to 21": 21}, "modes_that_carry_the_most_heat": [{"branch": 3, "at": "q = (1/11, 0, 1/13)", "equivalent_wavevectors": 12, "frequency_cm-1": 61, "speed_km_per_s": 6.8, "lifetime_ps": 24, "percent_of_heat": 3.3}, {"branch": 3, "at": "q = (1/11, 0, 0)", "equivalent_wavevectors": 6, "frequency_cm-1": 47, "speed_km_per_s": 6.6, "lifetime_ps": 31, "percent_of_heat": 2.6}, {"branch": 3, "at": "q = (1/11, 0, 2/13)", "equivalent_wavevectors": 12, "frequency_cm-1": 92, "speed_km_per_s": 6.7, "lifetime_ps": 18, "percent_of_heat": 2.0}, {"branch": 2, "at": "q = (1/11, 0, 0)", "equivalent_wavevectors": 6, "frequency_cm-1": 28, "speed_km_per_s": 4.1, "lifetime_ps": 58, "percent_of_heat": 1.9}, {"branch": 3, "at": "q = (0, 0, 1/13)", "equivalent_wavevectors": 2, "frequency_cm-1": 42, "speed_km_per_s": 7.6, "lifetime_ps": 58, "percent_of_heat": 1.8}, {"branch": 2, "at": "q = (1/11, 0, 1/13)", "equivalent_wavevectors": 12, "frequency_cm-1": 36, "speed_km_per_s": 4.1, "lifetime_ps": 32, "percent_of_heat": 1.7}, {"branch": 3, "at": "q = (1/11, 0, 3/13)", "equivalent_wavevectors": 12, "frequency_cm-1": 125, "speed_km_per_s": 6.2, "lifetime_ps": 16, "percent_of_heat": 1.4}, {"branch": 1, "at": "q = (1/11, 0, 1/13)", "equivalent_wavevectors": 12, "frequency_cm-1": 31, "speed_km_per_s": 4.0, "lifetime_ps": 26, "percent_of_heat": 1.3}], "heat_capacity_weighted_anharmonic_linewidth_percent_of_frequency": 0.62, "cubic_forces_at_classical_thermal_displacements_percent_of_harmonic": 15, "four_phonon_percent_of_heat_carrying_phonons_scattering": 3, "tunnelling_percent_of_conductivity": 1}, "measured": ["Measured on Ti6O (phase not stated): thermal conductivity 4.39 W/(m K) (300 to 1100 K)."], "ground_state": {"method": "r²SCAN", "program": "dft", "energy_above_hull_meV_per_atom": 12, "magnetic_order": "none"}, "notes_on_the_results": {"notes": ["The conductivity would be 4% higher without four-phonon scattering, and 2% higher in the relaxation-time approximation.", "Our own correction for the longest sound waves, which phono3py's mesh samples poorly, gives 6% of the conductivity.", "By the fitted force constants, the lowest optical mode at Γ is 153 cm⁻¹, moving the atoms mostly perpendicular to c, with 100% of its kinetic energy on Ti; and the lowest mode of the waves that double the cell, at A, is 108 cm⁻¹, moving the atoms mostly perpendicular to c, with 100% of its kinetic energy on Ti.", "A separate calculation of its harmonic spectrum, by frozen waves, found no imaginary mode at its own wavevectors.", "The remaining notes are on the crystal's structure and ground state.", "The crystal lies 12 meV per atom above another structure of this formula, a measured one (COD 1529015) in space group P-31c."]}, "run_times": {"this_property": ["Drawing of randomly displaced supercells: 1 s on 4 vCPUs (AMD EPYC).", "r²SCAN single point, 118 runs: from 11 s (21 atoms, 50 k-points) to 51 s (35 atoms, 60 k-points) on 16 vCPUs (AMD EPYC), summing to 51 min.", "phono3py and FourPhonon, phonon Boltzmann transport with three-phonon scattering and randomly sampled four-phonon processes, after a fit of force constants to given forces (7 atoms, 1,573 three-phonon q-points): 8.7 min on 16 vCPUs (AMD EPYC).", "Together these used 16 vCPU-hours."]}}